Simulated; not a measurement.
{"material": "amorphous Ge₀.₉Ti₀.₁O₂ on monolayer WS₂", "family": "amorphous insulators on monolayer channels", "design": {"channel": "WS2", "host": "Ge", "guest": "Ti", "share": 0.1, "nitrogen": 0}, "what": "one periodic stack of amorphous Ge₀.₉Ti₀.₁O₂ and monolayer WS₂, with two interfaces", "formula": "Ti4W12Ge37H8O86S24", "method": "A stack is periodic, with one perfect trigonal prismatic sheet of 12 formula units between the two faces of a film of the insulator. The film was melted and quenched alone by the learned potential PET-MAD, with every mass set to 25 u, and four hydrogens on each face, which extra anions balance (two H₂O in an oxide). Restraints kept it within 21 Å, the anions apart, and each hydrogen on an anion near its face. That potential, with D3's dispersion, laid the sheet on the film and set the stack's height. Then r²SCAN+rVV10 relaxed its atoms for up to about eight steps at Γ, and r²SCAN at one other k-point lined up the sheet and the film's middle by the potentials at their atoms. The insulator's edges are medians over 6 cells of the glass alone, which PET-MAD quenched and r²SCAN relaxed. They are from PBE0 with 1/ε∞ of exact exchange, in one snapshot of PET-MAD's zero-point and 300 K vibrations. The sheet is cut from the 2H crystal, as r²SCAN+rVV10 relaxes that. Its edges are the free sheet's in HSE06, each moved as spin–orbit coupling moves r²SCAN's. The code is our DFT code, but for the crystal, the spin–orbit shifts and the glass's ε∞, which are VASP's.", "check_against_measurements": {"summary": "This method failed its check, against 20 barriers for holes by photoemission on MoS₂ and WS₂ of one or more layers. A change of insulator was 1.31 eV off (root mean square), where 0.5 was allowed and predicting no change gives 1.28. The values were 1.0 eV off, and the worst, one each of TiO₂ and ZnO, 2.5 eV. Three changes of channel on silica were 0.95 eV off, against 0.57. Six conduction edges by internal photoemission were from 0.4 eV too low to 1.4 eV too high. These figures are from before hydrogen was tethered to the anions in the melt. The channel's gap, which the barrier for electrons subtracts, is unchecked, as are the density, the permittivity and the bonds.", "properties": {}}, "caveats": ["The barriers rest on the dipoles of the film's faces, which the potential and the assumed amount of hydrogen set, and the standard errors leave that out. The potential feels no long-range field, and nothing keeps a film unpolarised. So a stack's barriers are for the film's middle, between faces whose own can differ by 2 eV. An insulator that is grown on a sheet may meet it quite differently, and its screening of the sheet's gap isn't included.", "A stack has a gap if r²SCAN gives it over 0.3 eV at its one k-point. The others are averaged in, and the mean is unsound if they are the majority.", "By our own rule, a cell is partly crystallised if its cations' strongest Bragg peak is over half a perfect crystal's. Glassy ones have 0.15 to 0.4 of it, and some lie between.", "The hybrid's gaps of these glasses can miss those of real films by about 2 eV either way. Silica's is 9.9 eV against a measured 8.9 (Afanas'ev and Stesmans, 2000).", "The quick quench leaves defects in some films, such as molecules of water, or silicon with under four anions."], "this_stack": {"electron_barrier_ev": 0.287, "hole_barrier_ev": 4.367, "r2scan_gap_at_one_k_point_ev": 1.785}, "mean_of_all_stacks": {"electron_barrier_ev": 0.272, "hole_barrier_ev": 4.384, "percent_with_a_gap": 100.0}, "partly_crystallised": false, "strongest_bragg_peak_of_the_cations": 0.232, "closest_pair_across_without_hydrogen": {"atoms": "S–O", "angstrom": 2.84}, "hydrogens_on_no_anion": 0, "oxygens_with_two_or_more_hydrogens": 0, "quench_ps": 15.0, "structure_from_learned_potential": {"lattice_angstrom": [[10.97, 0.0, 0.0], [-5.485, 9.5, 0.0], [0.0, 0.0, 28.762]], "sites_fractional": [["W", 0.1808, 0.6845, 0.0573], ["S", 0.8483, 0.3514, 0.0031], ["S", 0.8478, 0.3521, 0.1119], ["W", 0.3478, 0.0183, 0.058], ["S", 0.0146, 0.6841, 0.0028], ["S", 0.0147, 0.6859, 0.1113], ["W", 0.1813, 0.186, 0.0581], ["S", 0.8487, 0.8518, 0.0021], ["S", 0.8489, 0.8511, 0.1098], ["W", 0.3478, 0.5175, 0.0576], ["S", 0.0156, 0.1854, 0.0031], ["S", 0.0126, 0.1831, 0.112], ["W", 0.5146, 0.8516, 0.0571], ["S", 0.1811, 0.5175, 0.0033], ["S", 0.1811, 0.5186, 0.1118], ["W", 0.5146, 0.3515, 0.0578], ["S", 0.183, 0.0216, 0.004], ["S", 0.1799, 0.0174, 0.1119], ["W", 0.6816, 0.6845, 0.0565], ["S", 0.348, 0.3509, 0.0035], ["S", 0.3486, 0.3522, 0.1123], ["W", 0.8479, 0.0183, 0.0567], ["S", 0.5139, 0.6842, 0.0028], ["S", 0.5162, 0.6858, 0.1111], ["W", 0.6817, 0.1853, 0.0574], ["S", 0.3473, 0.8521, 0.0032], ["S", 0.348, 0.8509, 0.1117], ["W", 0.8483, 0.5179, 0.0573], ["S", 0.5141, 0.1841, 0.0041], ["S", 0.5149, 0.1853, 0.1123], ["W", 0.0153, 0.8516, 0.0566], ["S", 0.681, 0.5165, 0.0029], ["S", 0.6824, 0.5198, 0.1114], ["W", 0.0141, 0.3508, 0.0577], ["S", 0.6809, 0.0182, 0.0027], ["S", 0.6812, 0.0183, 0.1108], ["O", 0.7018, 0.8288, 0.6893], ["O", 0.2898, 0.0836, 0.8391], ["Ge", 0.339, 0.115, 0.5645], ["O", 0.7374, 0.8949, 0.1923], ["O", 0.5022, 0.3606, 0.8151], ["Ti", 0.9156, 0.286, 0.4747], ["O", 0.5745, 0.1437, 0.8425], ["Ge", 0.3015, 0.3727, 0.6091], ["O", 0.4478, 0.4021, 0.4673], ["O", 0.3452, 0.558, 0.4144], ["Ge", 0.9327, 0.9142, 0.7893], ["O", 0.0085, 0.9388, 0.4339], ["O", 0.5187, 0.1933, 0.5516], ["O", 0.2561, 0.6996, 0.6406], ["O", 0.987, 0.6288, 0.6357], ["O", 0.444, 0.3075, 0.3391], ["O", 0.0446, 0.2287, 0.4309], ["Ti", 0.4558, 0.4332, 0.7656], ["O", 0.2665, 0.1814, 0.4149], ["O", 0.2735, 0.1179, 0.5091], ["O", 0.9233, 0.5038, 0.3103], ["O", 0.1252, 0.4407, 0.4743], ["O", 0.6052, 0.7038, 0.4582], ["O", 0.0648, 0.726, 0.473], ["O", 0.9771, 0.7755, 0.2954], ["Ge", 0.1471, 0.2735, 0.7117], ["Ge", 0.0124, 0.7376, 0.2388], ["O", 0.2663, 0.3392, 0.7581], ["Ge", 0.0474, 0.171, 0.3014], ["O", 0.6972, 0.8141, 0.5931], ["Ge", 0.6286, 0.7928, 0.7452], ["Ge", 0.4631, 0.2159, 0.8503], ["O", 0.6375, 0.3086, 0.2719], ["O", 0.5148, 0.1855, 0.4523], ["O", 0.8352, 0.1387, 0.8687], ["Ge", 0.0325, 0.4381, 0.327], ["O", 0.0107, 0.3844, 0.6249], ["O", 0.4528, 0.5562, 0.3091], ["Ge", 0.6211, 0.369, 0.3267], ["O", 0.7201, 0.7836, 0.2781], ["O", 0.8826, 0.4252, 0.4894], ["Ge", 0.3017, 0.8787, 0.6422], ["Ge", 0.173, 0.4158, 0.413], ["O", 0.5191, 0.8673, 0.7498], ["O", 0.977, 0.8435, 0.7425], ["Ge", 0.8488, 0.2693, 0.7335], ["Ge", 0.6051, 0.5555, 0.4813], ["O", 0.9937, 0.8621, 0.8372], ["Ge", 0.3414, 0.3787, 0.3205], ["O", 0.2428, 0.9165, 0.4041], ["O", 0.2054, 0.3753, 0.5602], ["O", 0.7893, 0.3732, 0.8844], ["O", 0.9511, 0.0628, 0.2555], ["Ge", 0.0644, 0.9307, 0.6917], ["O", 0.5177, 0.618, 0.7595], ["Ge", 0.8479, 0.8922, 0.2369], ["Ge", 0.2133, 0.5138, 0.5271], ["O", 0.9087, 0.0776, 0.6257], ["O", 0.4788, 0.9566, 0.6591], ["O", 0.7462, 0.0976, 0.7117], ["O", 0.9584, 0.8415, 0.2081], ["O", 0.3278, 0.7916, 0.3358], ["O", 0.9485, 0.8604, 0.6448], ["Ge", 0.0035, 0.1729, 0.8508], ["Ge", 0.3797, 0.8897, 0.3867], ["O", 0.282, 0.9482, 0.5892], ["Ti", 0.9008, 0.216, 0.5945], ["Ge", 0.6079, 0.6304, 0.5932], ["O", 0.899, 0.6716, 0.547], ["O", 0.0586, 0.467, 0.3871], ["O", 0.1537, 0.8879, 0.9131], ["O", 0.3811, 0.6474, 0.5125], ["O", 0.4498, 0.7484, 0.2487], ["Ge", 0.6048, 0.2961, 0.7014], ["O", 0.5494, 0.2567, 0.6441], ["O", 0.2085, 0.3484, 0.3605], ["Ge", 0.6269, 0.1842, 0.4096], ["O", 0.5392, 0.4027, 0.7175], ["O", 0.5394, 0.5498, 0.2178], ["O", 0.9098, 0.2115, 0.5306], ["Ge", 0.1325, 0.9893, 0.8706], ["Ge", 0.6412, 0.2504, 0.5959], ["O", 0.7085, 0.5545, 0.3288], ["Ge", 0.0856, 0.1033, 0.4063], ["O", 0.1127, 0.3545, 0.846], ["O", 0.6004, 0.5454, 0.5417], ["Ge", 0.0974, 0.5668, 0.6167], ["O", 0.9556, 0.2627, 0.3106], ["O", 0.752, 0.8483, 0.7901], ["O", 0.4391, 0.547, 0.6148], ["O", 0.1233, 0.5846, 0.5558], ["O", 0.178, 0.5355, 0.2898], ["Ge", 0.8438, 0.5801, 0.5993], ["O", 0.7004, 0.3286, 0.3721], ["O", 0.2295, 0.3703, 0.6626], ["Ge", 0.8905, 0.6341, 0.3333], ["Ge", 0.7584, 0.2348, 0.8463], ["O", 0.3018, 0.2146, 0.6038], ["O", 0.2199, 0.2688, 0.2781], ["O", 0.8345, 0.2969, 0.7923], ["Ge", 0.3791, 0.2198, 0.4619], ["O", 0.0022, 0.0977, 0.7961], ["O", 0.5241, 0.1395, 0.7348], ["O", 0.7586, 0.5684, 0.4605], ["O", 0.9566, 0.684, 0.388], ["O", 0.024, 0.3247, 0.7246], ["O", 0.0712, 0.101, 0.8916], ["O", 0.4405, 0.8394, 0.4355], ["O", 0.527, 0.0472, 0.3706], ["O", 0.0935, 0.0992, 0.7021], ["O", 0.9022, 0.5681, 0.2167], ["O", 0.0306, 0.061, 0.3485], ["O", 0.716, 0.1463, 0.6051], ["Ge", 0.0702, 0.8209, 0.4239], ["O", 0.2149, 0.9183, 0.6859], ["Ge", 0.811, 0.899, 0.6403], ["O", 0.4718, 0.2658, 0.9086], ["Ge", 0.5594, 0.0094, 0.7134], ["O", 0.7619, 0.1759, 0.4384], ["Ge", 0.5457, 0.6628, 0.2622], ["Ge", 0.44, 0.6897, 0.4545], ["O", 0.1885, 0.7773, 0.2409], ["O", 0.7888, 0.3718, 0.7047], ["O", 0.7873, 0.4084, 0.5802], ["O", 0.7102, 0.5867, 0.6294], ["Ge", 0.903, 0.5928, 0.4942], ["Ti", 0.2888, 0.7195, 0.2779], ["H", 0.5673, 0.598, 0.1882], ["H", 0.6166, 0.3582, 0.2483], ["H", 0.889, 0.4988, 0.2401], ["H", 0.6811, 0.9324, 0.2045], ["H", 0.2512, 0.9275, 0.922], ["H", 0.1631, 0.3742, 0.8167], ["H", 0.57, 0.3212, 0.9177], ["H", 0.8873, 0.4422, 0.887]]}, "structure_after_r2scan": {"lattice_angstrom": [[10.97, 0.0, 0.0], [-5.485, 9.5, 0.0], [0.0, 0.0, 28.762]], "sites_fractional": [["W", 0.2297, 0.7419, 0.0591], ["S", 0.8966, 0.4095, 0.0046], ["S", 0.8967, 0.4082, 0.1138], ["W", 0.3968, 0.0758, 0.0594], ["S", 0.0622, 0.7404, 0.0048], ["S", 0.0638, 0.7426, 0.1138], ["W", 0.2298, 0.2427, 0.0591], ["S", 0.8974, 0.9089, 0.0037], ["S", 0.8979, 0.9097, 0.1122], ["W", 0.3958, 0.575, 0.0583], ["S", 0.0638, 0.243, 0.0042], ["S", 0.0624, 0.2416, 0.1135], ["W", 0.5631, 0.9089, 0.0585], ["S", 0.2289, 0.5755, 0.0042], ["S", 0.2301, 0.5752, 0.1135], ["W", 0.563, 0.4094, 0.0593], ["S", 0.2309, 0.0769, 0.0052], ["S", 0.2294, 0.0754, 0.1138], ["W", 0.7299, 0.7427, 0.0585], ["S", 0.3965, 0.4082, 0.0042], ["S", 0.3958, 0.4094, 0.1135], ["W", 0.8967, 0.0756, 0.0583], ["S", 0.563, 0.7422, 0.0038], ["S", 0.5614, 0.7407, 0.1124], ["W", 0.7306, 0.2424, 0.059], ["S", 0.3957, 0.9092, 0.0044], ["S", 0.3971, 0.9086, 0.1136], ["W", 0.8963, 0.5752, 0.0596], ["S", 0.5639, 0.2428, 0.0051], ["S", 0.5639, 0.2428, 0.1138], ["W", 0.0637, 0.9086, 0.0587], ["S", 0.7302, 0.5751, 0.0046], ["S", 0.7293, 0.577, 0.1139], ["W", 0.063, 0.4088, 0.059], ["S", 0.7299, 0.0761, 0.004], ["S", 0.7301, 0.0751, 0.1131], ["O", 0.6825, 0.811, 0.6897], ["O", 0.2706, 0.0733, 0.8286], ["Ge", 0.3181, 0.0985, 0.5657], ["O", 0.7316, 0.8774, 0.1919], ["O", 0.491, 0.3518, 0.8156], ["Ti", 0.9055, 0.2655, 0.475], ["O", 0.56, 0.1323, 0.8389], ["Ge", 0.2874, 0.3608, 0.61], ["O", 0.4304, 0.381, 0.4694], ["O", 0.336, 0.5429, 0.4144], ["Ge", 0.9168, 0.9151, 0.7892], ["O", 0.0005, 0.9216, 0.4335], ["O", 0.4973, 0.1748, 0.5525], ["O", 0.2422, 0.6839, 0.6386], ["O", 0.9733, 0.6144, 0.634], ["O", 0.4326, 0.2822, 0.3336], ["O", 0.0378, 0.2103, 0.4312], ["Ti", 0.4445, 0.4242, 0.7665], ["O", 0.2604, 0.1575, 0.4147], ["O", 0.2546, 0.0987, 0.5099], ["O", 0.9079, 0.4777, 0.3113], ["O", 0.1148, 0.4221, 0.4741], ["O", 0.5934, 0.6846, 0.4589], ["O", 0.0477, 0.701, 0.47], ["O", 0.9782, 0.7564, 0.2961], ["Ge", 0.1349, 0.2613, 0.7119], ["Ge", 0.0119, 0.7239, 0.2385], ["O", 0.2548, 0.3363, 0.7578], ["Ge", 0.0387, 0.1527, 0.3011], ["O", 0.6834, 0.802, 0.5939], ["Ge", 0.6123, 0.7839, 0.7462], ["Ge", 0.4421, 0.196, 0.8465], ["O", 0.6398, 0.2589, 0.2793], ["O", 0.5024, 0.164, 0.4564], ["O", 0.8272, 0.139, 0.8624], ["Ge", 0.0236, 0.42, 0.3267], ["O", 0.9941, 0.3694, 0.6228], ["O", 0.4434, 0.5413, 0.3114], ["Ge", 0.6118, 0.3418, 0.3266], ["O", 0.7169, 0.7615, 0.2773], ["O", 0.8738, 0.4053, 0.4903], ["Ge", 0.2823, 0.8611, 0.6426], ["Ge", 0.1653, 0.398, 0.4129], ["O", 0.496, 0.8511, 0.7481], ["O", 0.9549, 0.8394, 0.7423], ["Ge", 0.8314, 0.2553, 0.7311], ["Ge", 0.5887, 0.5347, 0.4823], ["O", 0.977, 0.8682, 0.8382], ["Ge", 0.334, 0.3618, 0.32], ["O", 0.2223, 0.8838, 0.3995], ["O", 0.1992, 0.368, 0.5598], ["O", 0.7696, 0.3668, 0.8807], ["O", 0.9414, 0.0459, 0.2556], ["Ge", 0.0521, 0.9195, 0.6924], ["O", 0.5097, 0.61, 0.7629], ["Ge", 0.8416, 0.8759, 0.236], ["Ge", 0.2028, 0.5025, 0.5259], ["O", 0.8906, 0.0649, 0.6293], ["O", 0.4604, 0.9449, 0.6583], ["O", 0.7261, 0.0805, 0.712], ["O", 0.9572, 0.8288, 0.2091], ["O", 0.3321, 0.7778, 0.3333], ["O", 0.9357, 0.851, 0.6454], ["Ge", 0.9981, 0.1848, 0.8438], ["Ge", 0.3703, 0.8729, 0.3844], ["O", 0.2571, 0.9318, 0.5908], ["Ti", 0.8832, 0.1987, 0.5946], ["Ge", 0.5944, 0.6182, 0.5939], ["O", 0.8873, 0.6564, 0.5455], ["O", 0.0522, 0.4502, 0.3868], ["O", 0.1533, 0.9149, 0.9131], ["O", 0.3691, 0.6388, 0.5116], ["O", 0.4465, 0.7233, 0.2472], ["Ge", 0.5888, 0.2853, 0.7003], ["O", 0.53, 0.2456, 0.6432], ["O", 0.2052, 0.3279, 0.3623], ["Ge", 0.6137, 0.1686, 0.4122], ["O", 0.5272, 0.3942, 0.7176], ["O", 0.5269, 0.5121, 0.2226], ["O", 0.8976, 0.19, 0.531], ["Ge", 0.1254, 0.0002, 0.8672], ["Ge", 0.6231, 0.2369, 0.5958], ["O", 0.6952, 0.5266, 0.3219], ["Ge", 0.0798, 0.0862, 0.4055], ["O", 0.0927, 0.3666, 0.8368], ["O", 0.5841, 0.5301, 0.5429], ["Ge", 0.0829, 0.5518, 0.615], ["O", 0.9474, 0.2431, 0.3126], ["O", 0.737, 0.8538, 0.7903], ["O", 0.4276, 0.5334, 0.6168], ["O", 0.1087, 0.5702, 0.5541], ["O", 0.169, 0.5185, 0.29], ["Ge", 0.8296, 0.5668, 0.5981], ["O", 0.6841, 0.3197, 0.378], ["O", 0.2121, 0.3612, 0.6624], ["Ge", 0.8762, 0.6117, 0.331], ["Ge", 0.7439, 0.2313, 0.8428], ["O", 0.2813, 0.1998, 0.6042], ["O", 0.2098, 0.255, 0.2779], ["O", 0.8121, 0.2963, 0.7877], ["Ge", 0.366, 0.1993, 0.4635], ["O", 0.9912, 0.1004, 0.7898], ["O", 0.5068, 0.1288, 0.7337], ["O", 0.7378, 0.5372, 0.4622], ["O", 0.9225, 0.6626, 0.3876], ["O", 0.0054, 0.3056, 0.7223], ["O", 0.0781, 0.1264, 0.8839], ["O", 0.4352, 0.827, 0.4334], ["O", 0.5125, 0.0379, 0.3715], ["O", 0.1137, 0.0979, 0.6997], ["O", 0.8955, 0.555, 0.2173], ["O", 0.0254, 0.0428, 0.348], ["O", 0.6991, 0.1335, 0.6046], ["Ge", 0.0516, 0.7968, 0.421], ["O", 0.1913, 0.8875, 0.6879], ["Ge", 0.795, 0.8848, 0.6418], ["O", 0.4192, 0.2144, 0.9059], ["Ge", 0.5396, 0.9965, 0.7131], ["O", 0.7502, 0.1577, 0.4392], ["Ge", 0.5416, 0.638, 0.263], ["Ge", 0.431, 0.6766, 0.4536], ["O", 0.1873, 0.7608, 0.2403], ["O", 0.7721, 0.3537, 0.6989], ["O", 0.7673, 0.3943, 0.5786], ["O", 0.7007, 0.5779, 0.6294], ["Ge", 0.8888, 0.5712, 0.4937], ["Ti", 0.2871, 0.7005, 0.2759], ["H", 0.6026, 0.5462, 0.2], ["H", 0.5702, 0.2371, 0.2553], ["H", 0.8841, 0.4821, 0.2389], ["H", 0.6603, 0.8948, 0.2049], ["H", 0.238, 0.981, 0.9295], ["H", 0.1523, 0.3908, 0.8095], ["H", 0.5061, 0.2603, 0.9235], ["H", 0.8671, 0.436, 0.8859]]}, "definitions": "The barrier for holes is the channel's valence edge less the insulator's, and that for electrons is the insulator's conduction edge less the channel's. By our own rule, the glass's valence edge passes over one filled level for every 20 anions, which in oxides usually puts it 0.2 to 0.7 eV under the highest, and with nitrogen can put it further. Its conduction edge passes over up to as many empty levels that are spread over fewer than ten atoms.", "run_times": ["r²SCAN and HSE06 on the channel in our DFT code, 2 runs (3 to 12 atoms): 22 to 28 s each on 16 vCPUs (AMD EPYC, Intel Xeon).", "melt, quench and vibrations of the glass with PET-MAD, 6 runs (114 atoms): 1,868 to 2,656 s each on 4 vCPUs (AMD EPYC).", "r²SCAN relaxation of the glass in our DFT code, 6 runs (114 atoms): 169 to 753 s each on 16 vCPUs (AMD EPYC).", "levels of the glass in our DFT code, once with HSE06 and twice with dielectric-dependent PBE0, 6 runs (114 atoms): 479 to 889 s each on 16 vCPUs (AMD EPYC, Intel Xeon).", "melt and quench of the film with PET-MAD, 16 runs (135 atoms): 2,053 to 2,672 s each on 4 vCPUs (AMD EPYC).", "relaxation of the sheet on the film with PET-MAD and D3, 16 runs (171 atoms): 471 to 652 s each on 4 vCPUs (AMD EPYC).", "r²SCAN+rVV10 relaxation of the stack in our DFT code, 16 runs (171 atoms): 88 to 171 s each on 16 vCPUs (AMD EPYC, Intel Xeon)."]}